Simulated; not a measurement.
{"formula": "CeCmZr2O7", "space_group": "Imma", "property": "magnetic ground state among collinear orders", "method": {"name": "r²SCAN+U (U = 1 eV on Ce)", "program": "dft", "known_error": "On oxides and halides of Ce and uranium we have tested it on only two measured magnets, which are too few to give its error."}, "notes": ["The moments are spins alone, and a site's is that within a sphere whose radius is about 0.4 of its atom's shortest bond.", "The values with spin–orbit coupling rest on a further run, with no atom moved and the spins started along c. All the others leave it out. A small change in Ce's spin doesn't show that the coupling matters little.", "Nearly all the compounds of Cm from which the hull is built are copies of like elements' compounds, so a missing competing phase is likelier than usual.", "The electrons with a U may settle in several states, and this is the lowest that a search found in this cell. The moment on Ce is the spin alone, without the orbital moment, which opposes the spin and is usually larger.", "In our tests on UO₂, CeO₂ and CeF₃, the gap in r²SCAN+U was about 1 to 3 eV too narrow (against the measured gaps in Chen and Kaltsoyannis, J. Phys. Chem. C 126, 11426, 2022; Lukens et al., Chemical Science, 2023; and Itoh et al., Journal of Luminescence, 2009)."], "caution": "Some of these results are doubtful; see the notes after them.", "values": {"magnetic_order": "antiferromagnetic", "kind_of_order_is_decided_in_this_method": false, "net_moment_μB_per_formula_unit": 0.0, "site_moments_μB": {"Ce": [0.93, -0.93], "Cm": [6.37, -6.37]}, "with_spin_orbit": {"sizes_of_spin_moments_μB": {"Ce": 0.92, "Cm": 6.19}}, "without_it_on_the_same_k_points": {"sizes_of_spin_moments_μB": {"Ce": 0.93, "Cm": 6.37}}, "list_of_orders": [{"order": "spins opposed in all of the Cm–Cm pairs at 3.80 Å, none at 6.56 Å, all of the Ce–Ce pairs at 3.78 Å and half of the Ce–Cm pairs at 3.79 Å", "energy_meV_per_magnetic_atom": -3.6}, {"order": "the ground state's order (spins opposed in all of the Cm–Cm pairs at 3.80 Å, all at 6.56 Å, all of the Ce–Ce pairs at 3.78 Å and half of the Ce–Cm pairs at 3.79 Å)", "energy_meV_per_magnetic_atom": -3.6}, {"order": "spins opposed in all of the Cm–Cm pairs at 3.80 Å, all at 6.56 Å, none of the Ce–Ce pairs at 3.78 Å and half of the Ce–Cm pairs at 3.79 Å", "energy_meV_per_magnetic_atom": -3.4}, {"order": "parallel spins", "energy_meV_per_magnetic_atom": 0}, {"order": "Ce opposed to Cm (spins opposed in none of the Cm–Cm pairs at 3.80 Å, none at 6.56 Å, none of the Ce–Ce pairs at 3.78 Å and all of the Ce–Cm pairs at 3.79 Å)", "energy_meV_per_magnetic_atom": 0.4}]}, "structure": {"cell": {"a": 7.593, "b": 7.564, "c": 10.711}, "sites": [["Ce", "4a", 0, 0, 0], ["Cm", "4c", 0.25, 0.25, 0.25], ["Zr", "4b", 0, 0, 0.5], ["Zr", "4d", 0.25, 0.25, 0.75], ["O", "4e", 0, 0.25, 0.1271], ["O", "4e", 0, 0.25, 0.4155], ["O", "4e", 0, 0.25, 0.8339], ["O", "16j", 0.2079, 0.0402, 0.6257]], "relaxed_in": "r²SCAN+U (U = 1 eV on Ce)", "starting_structure": "a guess, made by putting other elements into another crystal's structure, with its cell estimated from like compounds, by learned potentials and a fit to DFT's volumes"}, "ground_state": {"method": "r²SCAN+U", "program": "dft", "energy_above_hull_meV_per_atom": 0}, "notes_on_the_results": {"notes": ["By their coarse meshes of k-points, the list's energies can be several meV off.", "The magnetic order is undecided, since the lowest states are too close to rank with confidence. One of them has a net moment of 1.0 μB per formula unit, and the values are for another. Cm spins are opposed in all of the Cm–Cm pairs at 3.80 Å. Ce spins are opposed in all of the Ce–Ce pairs at 3.78 Å. The spins form alternating (110) layers, 2.7 Å apart.", "This is the lowest state found from 11 collinear starts. The list's distances and energies, per Ce or Cm atom, are from rougher runs with fewer k-points, on the structure relaxed from parallel spins. With the full k-points, and relaxed only where that promised a gain, this state lies 3.6 meV per Ce or Cm atom below parallel spins. Relaxing this order promised next to no gain, so its structure is the one to which the parallel start relaxed. The list leaves out further states, from −3.4 up."]}}